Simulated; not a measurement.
{"formula": "Y4Ni2AlGe4", "space_group": "C2/m", "property": "relaxed structure and formation energy", "method": {"name": "r²SCAN", "program": "dft", "known_error": "On alloys and other crystals with few anions or none in our tests, it missed measured formation enthalpies by 0.05 eV per atom and volumes by 1.5% on average. Its competing phases and elements may have used any of our builds. Put on one zero, their energies agreed within 0.13 meV per atom in nine of ten, but about one magnetic run in fifty ended in another state."}, "notes": ["A learned potential took the relaxation's first steps, and DFT finished it. No distortion of lower symmetry was looked for, except any that an order of spins or orbitals brings, so the crystal may be unstable against one.", "The hull is built from a list of measured and predicted phases of these elements, in the same method. Most of those were relaxed by a learned potential and then loosely by DFT, which in a few left the potential's cell as it was.", "In our tests the cohesive energies of 22 transition metals missed by 0.4 eV per atom on average, and a compound carries its elements' errors in proportion.", "The states at the Fermi level are averaged over about 0.1 eV.", "A label such as Y1 counts that element's sites, in the structure's order.", "The formation energy is relative to hcp Y (ferromagnetic in r²SCAN, unlike the real metal; the moments lower that metal by about 40 meV per Y atom), ferromagnetic fcc Ni, fcc Al and diamond Ge.", "Our list of phases has no other structure of this formula, so none was compared."], "values": {"formation_energy_eV_per_atom": -0.841, "energy_above_hull_meV_per_atom": 45, "cohesive_energy_eV_per_atom": 4.92, "band_gap_eV": 0.0, "states_at_fermi_level_per_eV_per_atom": 0.32, "unenhanced_sommerfeld_coefficient_mJ_per_K2_per_mol_of_atoms": 0.76, "density_g_per_cm3": 6.18, "volume_Å3_per_atom": 19.31, "magnetic_order": "none", "dimensions_of_bonding": 3, "is_polar": false, "nearest_neighbours_Å": {"Ni–Ge": 2.38, "Al–Ge": 2.75, "Y–Ge": 2.88}, "neighbours": {"Y1": "5 Ge (2 at 2.88, 1 at 3.01 and 2 at 3.05 Å), 3 Ni (1 at 2.91 and 2 at 3.26 Å), 2 Al at 3.28 Å and 5 Y at 3.51 to 3.72 Å", "Y2": "7 Ge at 2.98 to 3.25 Å, 3 Ni (2 at 3.02 and 1 at 3.03 Å), 2 Al at 3.38 Å and 4 Y at 3.53 to 3.72 Å", "Ni": "4 Ge (1 at 2.38, 2 at 2.43 and 1 at 2.56 Å) and 6 Y at 2.91 to 3.26 Å", "Al": "4 Ge (2 at 2.75 and 2 at 3.08 Å, the nearest two 180° apart) and 8 Y (4 at 3.28 and 4 at 3.38 Å)", "Ge1": "1 Ni at 2.38 Å, 1 Ge at 2.52 Å, 1 Al at 2.75 Å and 6 Y (2 at 2.88, 2 at 2.99 and 2 at 3.10 Å)", "Ge2": "3 Ni (2 at 2.43 and 1 at 2.56 Å), 6 Y at 2.98 to 3.25 Å and 1 Al at 3.08 Å"}, "shortest_distances_of_other_pairs_Å": {"Ni–Ni": 3.36}, "lowest_mixture_of_other_formulas": [{"formula": "YGe", "space_group": "Cmcm", "share_of_atoms": 0.455, "formation_energy_eV_per_atom": -0.977, "structure_is_from": "the Materials Project"}, {"formula": "Y3Ni2Ge3", "space_group": "Cmcm", "share_of_atoms": 0.364, "formation_energy_eV_per_atom": -0.875, "structure_is_by_analogy": true}, {"formula": "NiAl", "space_group": "Pm-3m", "share_of_atoms": 0.182, "formation_energy_eV_per_atom": -0.676, "structure_is_from": "the Materials Project"}], "energy_above_that_mixture_meV_per_atom": 45}, "structure": {"cell": {"a": 15.248, "b": 4.237, "c": 6.931, "beta": 108.41}, "sites": [["Y", "4i", 0.3467, 0, 0.0601], ["Y", "4i", 0.4079, 0, 0.6091], ["Ni", "4i", 0.2157, 0, 0.6506], ["Al", "2a", 0, 0, 0], ["Ge", "4i", 0.0627, 0, 0.6691], ["Ge", "4i", 0.2032, 0, 0.2739]], "relaxed_in": "r²SCAN", "before_relaxation": {"source": "a calculated one from the Open Quantum Materials Database", "space_group": "C2/m", "cell": {"a": 15.303, "b": 4.253, "c": 6.962, "beta": 108.36}, "sites": [["Y", "4i", 0.3464, 0, 0.0611], ["Y", "4i", 0.41, 0, 0.6126], ["Ni", "4i", 0.2173, 0, 0.6429], ["Al", "2a", 0, 0, 0], ["Ge", "4i", 0.0638, 0, 0.6686], ["Ge", "4i", 0.201, 0, 0.2672]]}}, "notes_on_the_results": {"notes": ["No lower state came from starting with parallel or opposed spins."]}, "run_times": {"relaxation_and_ground_state": ["The learned potential PET-OMat, first guess at the structure, which DFT may not use (11 atoms): 10 s on 4 vCPUs (AMD EPYC).", "r²SCAN single point, 3 runs (11 atoms): from 15 s (160 k-points, light settings) to 23 s (48 k-points, spin-polarised) on 4 vCPUs (Intel Xeon), summing to 55 s.", "r²SCAN single point, 9 runs: from 8 s (11 atoms, 160 k-points, spin-polarised, light settings) to 32 s (22 atoms, 98 k-points, spin-polarised, light settings) on 16 vCPUs, summing to 2.4 min.", "r²SCAN relaxation (11 atoms, 200 k-points, 6 steps): 18 s on 16 vCPUs (AMD EPYC).", "r²SCAN single point with band energies (11 atoms, 225 k-points, bands at 282 k-points): 27 s on 16 vCPUs (Intel Xeon).", "Together these used 54 vCPU-minutes."]}}